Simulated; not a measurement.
{"formula": "TaV2PtN", "space_group": "P4/mmm", "property": "plasma frequency and Fermi velocity", "method": {"name": "r²SCAN", "program": "The DFT code and BoltzTraP2 26.3.1", "known_error": "In our tests on 28 metals, its plasma frequencies missed the measured ones by 13% in the median and were mostly too high, most of all in the magnets Fe and FeSn, at 1.7 and 2.6 times the measured."}, "notes": ["BoltzTraP2 interpolated the bands from 270 irreducible k-points. The sums over the Fermi surface are at 300 K, without spin–orbit coupling, averaged over magnetic domains. The plasma frequency is Drude's, unscreened. All electrons are taken to have one mean free path λ, which isn't calculated. Correlations that make electrons heavier are left out.", "These are the figures of the magnetic order that is given, and can change much with that order.", "The remaining notes are on the crystal's structure and ground state.", "r²SCAN can give a metal moments that are too large, or that the real one lacks, and can choose the wrong order."], "caution": "The crystal's structure or ground state is in some doubt; see the notes after the results.", "structure": {"cell": {"a": 3.97, "c": 4.201}, "sites": [["Ta", "1a", 0, 0, 0], ["V", "2e", 0, 0.5, 0.5], ["Pt", "1c", 0.5, 0.5, 0], ["N", "1b", 0, 0, 0.5]], "relaxed_in": "r²SCAN", "starting_structure": "a calculated one from the Alexandria database"}, "values": {"plasma_frequency_eV": 3.7, "rms_fermi_velocity_1e5_m_per_s": 4.49, "resistivity_times_mean_free_path_1e-16_ohm_m2": 17.0, "lowest_plasma_frequency_eV": 3.0, "highest_plasma_frequency_eV": 4.01, "resistivity_times_mean_free_path_along_best_axis_1e-16_ohm_m2": 15.2, "resistivity_times_mean_free_path_along_worst_axis_1e-16_ohm_m2": 22.1}, "ground_state": {"method": "r²SCAN", "program": "dft", "energy_above_hull_meV_per_atom": 0, "magnetic_order": "antiferromagnetic"}, "notes_on_the_results": {"notes": ["The plasma frequency is 4.01 eV in the ab plane and 3.00 along c, with a root mean square of 3.70. On their own k-mesh, these sums have 0.34 states per eV and atom at the Fermi level.", "The resistivity times λ is 15.2 × 10⁻¹⁶ Ω m² in the ab plane and 22.1 along c, with a harmonic mean of 17.0.", "The remaining notes are on the crystal's structure and ground state.", "In its magnetic order, a distortion strains the crystal by up to 0.6%, which is averaged out in the structure that is given."]}, "run_times": {"this_property": ["r²SCAN single point with band energies, 3 runs (10 atoms, 686 k-points, spin-polarised): from 14 s (bands at 112 k-points) to 39 s (bands at 320 k-points) on 16 vCPUs, summing to 86 s.", "BoltzTraP2, band interpolation and Boltzmann transport, 2 runs (10 atoms, 14 bands): 6 s (112 irreducible k-points) and 6 s (270 irreducible k-points) on 4 vCPUs (AMD EPYC).", "Together these used 24 vCPU-minutes."]}}